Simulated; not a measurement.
{"formula": "GeSe", "space_group": "Pnma", "property": "orbital make-up of the electronic states", "method": {"name": "r²SCAN+rVV10, with Löwdin's projections of the states", "program": "our DFT code", "known_error": "In our tests on 61 crystals, our DFT code and VASP agreed within 0.05 eV on a centre and 1 point on a share nine times in ten, but another choice of orbitals often changes a share by 10 to 60% of itself, and typically moves a centre by 0.1 eV, or by 0.3 for an early metal's d and 0.7 for a metal's p."}, "notes": ["Our DFT code projects the states on free atoms' orbitals, made orthogonal by Löwdin's method, and our own script averages over energy, so counts and shares are approximate.", "A shell's centre is the mean energy of the middle 80% of its filled states, over all its element's atoms, and its marks are the means around their 10% and 90% points. Its count includes its share of the bonds, so a formally empty shell has one too.", "Energies are from the valence-band top, and states are counted down to −17 eV. A shell may have gaps between its marks, so its centre is a mean and needn't be a level. Weight in a distant band can pull a mark far out, and the centre too.", "The shares of the highest filled and the lowest empty state are means over any states that are degenerate with them. Those within 0.3 eV can differ, since a flatter band nearby can outweigh that state.", "The rest of the states lies in shells that aren't named, such as most elements' outer s, or in no orbital, as between the atoms.", "These states are calculated without spin–orbit coupling, which would split Se 4p.", "The remaining notes are on the crystal's structure and ground state.", "A real form can lie above another if it is made at high pressure or temperature. DFT can also misrank two forms, as r²SCAN puts rutile above anatase, and hcp Co above bcc."], "caution": "The crystal's structure or ground state is in some doubt; see the notes after the results.", "values": {"filled_shells": {"Ge 4s": {"electrons_per_atom": 1.8, "centre_eV": -6.93, "lower_mark_eV": -11.1, "upper_mark_eV": -1.2}, "Ge 4p": {"electrons_per_atom": 2.0, "centre_eV": null, "lower_mark_eV": null, "upper_mark_eV": -1.1}, "Se 4p": {"electrons_per_atom": 4.3, "centre_eV": -3.16, "lower_mark_eV": -7.2, "upper_mark_eV": -1.0}}, "shares_within_0.3_eV_of_the_valence_band_top_percent": {"Se 4p": 64, "Ge 4s": 20, "Ge 4p": 15, "the rest": 2}, "shares_within_0.3_eV_of_the_conduction_band_bottom_percent": {"Ge 4p": 62, "Se 4p": 17, "Ge 4s": 8, "the rest": 13}, "shares_of_the_highest_filled_state_percent": {"Se 4p": 63, "Ge 4s": 18, "Ge 4p": 16, "the rest": 2}, "shares_of_the_lowest_empty_state_percent": {"Ge 4p": 71, "Se 4p": 10, "Ge 4s": 8, "the rest": 11}}, "structure": {"cell": {"a": 10.957, "b": 3.798, "c": 4.547}, "sites": [["Ge", "4c", 0.1242, 0.25, 0.1164], ["Se", "4c", 0.3518, 0.25, 0.9896]], "relaxed_in": "r²SCAN+rVV10", "starting_structure": "a measured one from the Crystallography Open Database"}, "ground_state": {"method": "r²SCAN+rVV10", "program": "our DFT code", "energy_above_hull_meV_per_atom": 29, "magnetic_order": "none"}, "notes_on_the_results": {"notes": ["Part of Ge 4p lies far down, among the s bands, which pull its lower mark down to −12.2 eV, and can pull its centre too, which comes out at −3.89 eV, so neither is given as a value.", "The remaining notes are on the crystal's structure and ground state.", "The crystal lies 29 meV per atom above another structure of this formula, one from Alexandria in space group R-3m.", "At its size, the gap in r²SCAN+rVV10 is typically 20 to 40% too narrow, by our tests, and can be under half the real one."]}, "run_times": {"this_property": ["Our DFT code, r²SCAN+rVV10 single point with density of states (8 atoms, 126 k-points, 900-point k-mesh for the density of states): 19 s on 16 vCPUs (AMD EPYC)."]}}